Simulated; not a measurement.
{"formula": "HfCu4Zn4", "space_group": "I4/mmm", "property": "electric field gradients and quadrupole couplings", "method": {"name": "r²SCAN", "program": "dft", "known_error": "In our tests on 74 crystals, 83 quadrupole couplings of various elements lay typically 10% from the measured ones, and within 25% four times in five, though small ones can be far off."}, "notes": ["The gradients are for atoms at rest. Vzz is the tensor's principal value of largest size. A coupling is the size of eQVzz/h, for the isotope's tabulated quadrupole moment Q (Stone, IAEA, INDC(NDS)-0833, 2021).", "Spin–orbit coupling is left out, which can move the gradients at and beside Hf. In our tests it moved some heavy elements' by next to nothing, and Bi's in Bi₂Se₃ by over half."], "caution": "Some of these results are doubtful; see the notes after them.", "values": {"sites": {"Hf": {"Vzz_1e21_V_per_m2": -15.1, "asymmetry": 0.0, "isotope": "177Hf", "quadrupole_coupling_size_MHz": 1233, "highest_NQR_line_MHz": 264}, "Cu": {"Vzz_1e21_V_per_m2": -2.15, "asymmetry": 0.3, "Vzz_axis": "at right angles to c", "isotope": "63Cu", "quadrupole_coupling_size_MHz": 11.4, "highest_NQR_line_MHz": 5.81}, "Zn": {"Vzz_1e21_V_per_m2": 2.04, "asymmetry": 0.84, "isotope": "67Zn", "quadrupole_coupling_size_MHz": 6.03, "highest_NQR_line_MHz": 1.64}}}, "structure": {"cell": {"a": 8.399, "c": 3.506}, "sites": [["Hf", "2a", 0, 0, 0], ["Cu", "8h", 0.3268, 0.3268, 0], ["Zn", "8i", 0.3323, 0, 0]], "relaxed_in": "r²SCAN", "starting_structure": "a calculated one from the Alexandria database"}, "ground_state": {"method": "r²SCAN", "program": "dft", "energy_above_hull_meV_per_atom": 93, "magnetic_order": "none"}, "notes_on_the_results": {"notes": ["By Löwdin's projections, Cu's d orbitals hold 9.74 electrons, and dxy + dx²−y² − (dxz + dyz)/2 − dz² is +0.01, with z along the axis of Vzz. These counts move charge from anions to cations, so they compare only between sites with like neighbours, and to about 0.03 electron. A positive imbalance makes Vzz more positive, but uneven p orbitals, which aren't counted, often outweigh it.", "At Hf and Zn, a coarser mesh of k-points may change the gradient by up to a quarter, or by 0.04 × 10²¹ V/m² where it is small.", "Where the asymmetry is near 1, Vzz's sign and axis say little."]}, "run_times": {"this_property": ["r²SCAN single point with electric field gradients (9 atoms, 3,993 k-points): 21 s on 16 vCPUs (AMD EPYC).", "r²SCAN single point with electric field gradients (9 atoms, 1,536 k-points): 47 s on 4 vCPUs (Intel Xeon).", "r²SCAN single point (9 atoms, 1,029 k-points): 44 s on 4 vCPUs (Intel Xeon).", "Together these used 12 vCPU-minutes."]}}